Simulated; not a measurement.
{"title": "SiH₃CH₃(g) → SiH₂CH₃* + H*, at the two atoms of one dimer (bare Si and bare Si) on Si(001)-2×1, strained by −1.5% in its plane", "sort": "dissociative adsorption", "process": "epitaxy on Si from the vapour, or its doping, pretreatment or contamination", "equation": "SiH₃CH₃(g) → SiH₂CH₃* + H*", "surface": "Si(001)-2×1, strained by −1.5% in its plane: rows of dimers, eight to a cell. It is clean. The site is the two atoms of one dimer (Si and Si), which are bare. In the equation, * marks a group on the surface.", "molecules": ["methylsilane"], "series": [{"series": "dissociative adsorption, as the strain changes (reaction: SiH₃CH₃(g) → SiH₂CH₃* + H*; crystal: Si; face: (001)-2×1; cover of the other sites: none; at the two atoms of one dimer (bare Si and bare Si))", "what_changes": "the strain", "here": "strained by −1.5% in its plane"}, {"series": "dissociative adsorption, as the reaction changes (crystal: Si; face: (001)-2×1; cover of the other sites: none; strain: strained by −1.5% in its plane; at the two atoms of one dimer (bare Si and bare Si))", "what_changes": "the reaction", "here": "SiH₃CH₃(g) → SiH₂CH₃* + H*"}, {"series": "dissociative adsorption, as the crystal changes (reaction: SiH₃CH₃(g) → SiH₂CH₃* + H*; face: (001)-2×1; cover of the other sites: none; site: the two atoms of one dimer; strain: strained by −1.5% in its plane)", "what_changes": "the crystal", "here": "Si, at the two atoms of one dimer (bare Si and bare Si)"}], "method": {"slab": "The slab has 7 atomic layers, and was built, before its strain, at the bulk's r²SCAN+rVV10 lattice constants. Its lowest two layers are held, as is the underside's ending of H. The top's reconstruction and cover were chosen, and weren't tested against others. For this record DFT relaxed all but the 64 held atoms of the slab's 144 (Si₁₁₂H₃₂), in a periodic cell of 15.14 by 15.14 Å at 90° (2.29 nm²) that is 27.5 Å high.", "dft": "Plane-wave PAW DFT in our DFT code, with a cutoff of 510 eV (around which the plane waves fade out), the single k-point (0.25, 0.25), Gaussian smearing of 0.02 eV and a dipole correction. Each gas is one molecule in a box, at the same cutoff. Structures were converged on r²SCAN+rVV10's own forces, to 0.03 eV/Å unless a doubt says otherwise, by our optimiser, in which a learned potential only chooses the next point. Each energy is then a single point with a search for lower electronic states, magnetic ones included. The values in HSE06-D3(BJ), rev-vdW-DF2 and RPBE are such single points on r²SCAN+rVV10's structures, and not those methods' own minima or saddles. RPBE has no dispersion term, so can put a state that dispersion binds, as it does a large adsorbed molecule, far too high.", "search": "Paths were searched with the potential PET-MAD (PET-MAD-S 1.6, learned from r²SCAN without spin), with D3(BJ) added. From 2 choices of reacting atoms it relaxed 217 poses with the bonds half made, tried to climb from 34 of them to saddles, and drove the bonds from 20 other starts, and found 11 paths, repeats included. Some of those tries were on this slab with its other bare atoms of group IV capped by H, since the potential can let them catch the fragments. A saddle from there was only a first guess on the bare slab. 2 of the lowest paths were then tried in DFT. The record gives one that runs downhill from the gas if there is one, and otherwise the lowest, preferring those without side reactions. Each saddle has a negative curvature in DFT, and was followed down on both sides. A lower path, or another reaction altogether, may exist. Any barrier between the gas and the path's start wasn't searched for in DFT.", "zero_point_terms": "They are harmonic, from the vibrations of 14 atoms at and around the reacting bonds, with all the others held. Each is for r²SCAN+rVV10's own states, and needn't suit a method whose value is between others.", "warnings": "The optimiser's points go through the program's interface for dynamics, which can warn of a trajectory's energy whenever the search jumps to an unrelated structure. A real change of electronic state at a given structure shows against its single point, and is then listed as a doubt."}, "known_errors": ["This sort of step missed our check against measurements. Against 3 measured activation energies of hydrides' and HCl's sticking on Si(001) and Ge(001), with zero-point terms added and the lowest of our mechanisms for each, r²SCAN+rVV10 was off by 0.33 eV on average (98% of their mean size), and too low in each. On the same structures the error was 0.26 eV (77%) in HSE06-D3(BJ), 0.21 eV (62%) in rev-vdW-DF2, 0.19 eV (57%) in RPBE. An apparent activation energy of sticking is only a rough measure of the saddle's energy from the gas.", "In 94 random steps of this kind, a second search with two to four times the tries found a path more than 0.1 eV lower, or one with no barrier, in 6, where barriers averaged 1.0 eV. Six slower ones hadn't ended, and neither search can find a mechanism that wasn't among its routes.", "On our structures, mostly of non-metals, VASP's single points repeated 133 of r²SCAN+rVV10's barriers to 0.008 eV on average (1% of their mean size), and 159 reaction energies to 0.012 eV (1%). A finer k-mesh moved such values by under 0.01 eV on average (under 1%), and by 0.17 eV at most.", "Energies are electronic ones, extrapolated to no smearing, with no zero-point, thermal or entropy terms and no spin–orbit coupling. They hold for this slab and coverage, and the slab's size wasn't varied for this case."], "reacting_bonds": {"site_and_mechanism": "SiH₂CH₃ goes to a surface Si atom and H to the other", "bonds_to_form": ["Si145–Si12", "H150–Si11"], "bonds_to_break": ["Si145–H150"]}, "outcome": "One saddle was found on the path.", "values": [{"quantity": "barrier", "definition": "The energy of the saddle less that of the path's start.", "eV": {"r²SCAN+rVV10": 0.29, "HSE06-D3(BJ)": 0.33, "rev-vdW-DF2": 0.36, "RPBE": 0.36}, "agreement": "The slab's 3 methods with dispersion span 0.07 eV, or 24% of r²SCAN+rVV10's value.", "zero_point_term_to_add_eV": {"r²SCAN+rVV10": -0.02}}, {"quantity": "saddle's energy from the gas", "definition": "The energy of the saddle less that of the reactants apart. It's negative where the saddle lies below the gas's level.", "eV": {"r²SCAN+rVV10": -0.29, "HSE06-D3(BJ)": -0.37, "rev-vdW-DF2": -0.16, "RPBE": 0.32}, "agreement": "The slab's 3 methods with dispersion agree on the sign, and span 0.21 eV, or 72% of r²SCAN+rVV10's value. RPBE, without dispersion, has the opposite sign to r²SCAN+rVV10.", "zero_point_term_to_add_eV": {"r²SCAN+rVV10": 0.01}}, {"quantity": "reverse barrier", "definition": "The energy of the saddle less that of the path's end.", "eV": {"r²SCAN+rVV10": 2.03, "HSE06-D3(BJ)": 2.04, "rev-vdW-DF2": 1.94, "RPBE": 1.92}, "agreement": "The slab's 3 methods with dispersion span 0.10 eV, or 5% of r²SCAN+rVV10's value.", "zero_point_term_to_add_eV": {"r²SCAN+rVV10": -0.04}}, {"quantity": "adsorption energy", "definition": "The energy of the path's start less that of the reactants apart. It's negative where the gas binds, before it reacts. Only places near the reacting sites were searched.", "eV": {"r²SCAN+rVV10": -0.58, "HSE06-D3(BJ)": -0.69, "rev-vdW-DF2": -0.52, "RPBE": -0.05}, "agreement": "The slab's 3 methods with dispersion agree on the sign, and span 0.17 eV, or 29% of r²SCAN+rVV10's value. RPBE, without dispersion, has the same sign as r²SCAN+rVV10.", "zero_point_term_to_add_eV": {"r²SCAN+rVV10": 0.03}}, {"quantity": "reaction energy", "definition": "The energy of the path's end less that of the reactants apart. It's negative where the step releases energy. The product is the minimum in which this path ends, and may not be the lowest.", "eV": {"r²SCAN+rVV10": -2.32, "HSE06-D3(BJ)": -2.41, "rev-vdW-DF2": -2.1, "RPBE": -1.61}, "agreement": "The slab's 3 methods with dispersion agree on the sign, and span 0.31 eV, or 13% of r²SCAN+rVV10's value. RPBE, without dispersion, has the same sign as r²SCAN+rVV10.", "zero_point_term_to_add_eV": {"r²SCAN+rVV10": 0.04}}], "rate_constants": {"about": "log₁₀ of rates in s⁻¹ over one saddle at one site, by harmonic transition-state theory. Each takes its method's energies, and r²SCAN+rVV10's quantum vibrations of the atoms that the zero-point terms cover, with those under 50 cm⁻¹ raised to that. The spread is that of the methods with dispersion. It isn't the whole error, since tunnelling, other paths, anharmonic motion and the other atoms' entropy are left out. None is given where a barrier is too low for the theory, or from a molecule that the method binds by under 3kT. They haven't been checked against measurements, and aren't rates of growth or etching.", "tables": [{"of": "From the gas over the saddle. It's for a free site and an ideal gas at 1 Torr, and holds while adsorbed molecules mostly desorb again. None is given where they would mostly fill the site.", "rates": [{"celsius": 400, "log10_per_second": {"r²SCAN+rVV10": 3.5, "HSE06-D3(BJ)": 4.1, "rev-vdW-DF2": 2.5, "RPBE": -1.1}, "spread_in_decades": 1.6}, {"celsius": 600, "log10_per_second": {"r²SCAN+rVV10": 3.1, "HSE06-D3(BJ)": 3.6, "rev-vdW-DF2": 2.4, "RPBE": -0.4}, "spread_in_decades": 1.2}, {"celsius": 800, "log10_per_second": {"r²SCAN+rVV10": 3.0, "HSE06-D3(BJ)": 3.3, "rev-vdW-DF2": 2.4, "RPBE": 0.1}, "spread_in_decades": 0.9}, {"celsius": 1000, "log10_per_second": {"r²SCAN+rVV10": 2.9, "HSE06-D3(BJ)": 3.2, "rev-vdW-DF2": 2.4, "RPBE": 0.5}, "spread_in_decades": 0.8}]}, {"of": "From the path's start over the saddle. The molecule can desorb instead, so this doesn't rank gases by how readily they react.", "rates": [{"celsius": 400, "log10_per_second": {"r²SCAN+rVV10": 10.0, "HSE06-D3(BJ)": 9.7, "rev-vdW-DF2": 9.5, "RPBE": null}, "spread_in_decades": 0.5}, {"celsius": 600, "log10_per_second": {"r²SCAN+rVV10": 10.4, "HSE06-D3(BJ)": 10.2, "rev-vdW-DF2": 10.1, "RPBE": null}, "spread_in_decades": 0.3}, {"celsius": 800, "log10_per_second": {"r²SCAN+rVV10": 10.7, "HSE06-D3(BJ)": 10.6, "rev-vdW-DF2": 10.4, "RPBE": null}, "spread_in_decades": 0.3}, {"celsius": 1000, "log10_per_second": {"r²SCAN+rVV10": 10.9, "HSE06-D3(BJ)": 10.8, "rev-vdW-DF2": 10.7, "RPBE": null}, "spread_in_decades": 0.2}]}, {"of": "Backwards from the path's end over the saddle.", "rates": [{"celsius": 400, "log10_per_second": {"r²SCAN+rVV10": -2.3, "HSE06-D3(BJ)": -2.4, "rev-vdW-DF2": -1.7, "RPBE": -1.5}, "spread_in_decades": 0.7}, {"celsius": 600, "log10_per_second": {"r²SCAN+rVV10": 1.1, "HSE06-D3(BJ)": 1.1, "rev-vdW-DF2": 1.6, "RPBE": 1.7}, "spread_in_decades": 0.5}, {"celsius": 800, "log10_per_second": {"r²SCAN+rVV10": 3.3, "HSE06-D3(BJ)": 3.3, "rev-vdW-DF2": 3.7, "RPBE": 3.8}, "spread_in_decades": 0.4}, {"celsius": 1000, "log10_per_second": {"r²SCAN+rVV10": 4.8, "HSE06-D3(BJ)": 4.7, "rev-vdW-DF2": 5.1, "RPBE": 5.2}, "spread_in_decades": 0.4}]}]}, "notes": ["HSE06-D3(BJ)'s values are less sure, since the program warned of the surface before the step, the path's start, the saddle and the path's end (dispersion reference change)."], "states": {"about": "All of these are r²SCAN+rVV10's, unless a key names another method. An atom's number is its place in the cell, and a bonded neighbour is any atom within about 1.3 times the sum of the covalent radii, which at a saddle can be a mere contact. Energies count from the surface before the step, with any arriving gas far away. An imaginary wavenumber is from DFT's curvature along a direction that the optimiser's model gave, so its size is a lower limit. Stiff vibrations are the harmonic ones above 1300 cm⁻¹, of the atoms around the reacting bonds alone. Bader's charges are left out where their basins were doubtful, and on a slab with covalent bonds between like atoms, where their signs can mislead. Löwdin's are on another scale, and are too positive by the electrons that their orbitals miss, as their mean shows. A slab's gap and edges are those of the whole thin slab at its k-points, surface states and underside included, so they aren't the material's own. Those points omit Γ, so they can overstate even the slab's gap, and serve only to compare states. Where a molecule has no bound empty level, its LUMO is a state of its box. The dipole is the whole cell's, and is positive where its positive end is on top.", "in_order": [{"state": "the surface before the step", "is": "a minimum", "bonded_neighbours_Å": {"Si11": "Si27 2.32, Si23 2.32, Si12 2.34", "Si12": "Si11 2.34, Si24 2.38, Si28 2.38"}, "loewdin_charges_e": {"Si11": 0.25, "Si12": -0.12, "mean of all atoms": 0.04}, "gap_eV": {"r²SCAN+rVV10": 0.74, "HSE06-D3(BJ)": 1.13}, "band_edges_from_the_vacuum_eV": {"r²SCAN+rVV10": {"highest_filled": -5.41, "lowest_empty": -4.67}, "HSE06-D3(BJ)": {"highest_filled": -5.58, "lowest_empty": -4.45}}, "dipole_e_Å": -0.3}, {"state": "the arriving gas", "is": "a molecule of SiCH₆", "lengths_Å": {"Si145–H150": 1.48}, "stiff_vibrations_per_cm": [1457, 1458, 2216, 2217, 2221, 3039, 3117, 3118], "bonded_neighbours_Å": {"Si145": "H152 1.48, H151 1.48, H150 1.48, C146 1.87", "H150": "Si145 1.48"}, "loewdin_charges_e": {"Si145": 0.74, "H150": -0.1, "mean of all atoms": 0.04}, "homo_lumo_gap_eV": {"r²SCAN+rVV10": 8.06, "HSE06-D3(BJ)": 8.33}}, {"state": "the path's start", "is": "a minimum", "energy_eV": -0.58, "lengths_Å": {"Si145–Si12": 3.78, "H150–Si11": 1.75, "Si145–H150": 1.56}, "stiff_vibrations_per_cm": [1436, 1446, 1846, 2233, 2271, 3029, 3110, 3126], "bonded_neighbours_Å": {"Si11": "H150 1.75, Si27 2.34, Si23 2.34, Si12 2.40", "Si12": "Si28 2.38, Si24 2.38, Si11 2.40", "Si145": "H152 1.48, H151 1.48, H150 1.56, C146 1.85", "H150": "Si145 1.56, Si11 1.75"}, "loewdin_charges_e": {"Si11": 0.25, "Si12": -0.2, "Si145": 0.86, "H150": -0.1, "mean of all atoms": 0.04}, "gap_eV": {"r²SCAN+rVV10": 0.78, "HSE06-D3(BJ)": 1.16}, "dipole_e_Å": 0.25}, {"state": "the saddle", "is": "a saddle", "energy_eV": -0.29, "lengths_Å": {"Si145–Si12": 2.79, "H150–Si11": 1.59, "Si145–H150": 1.76}, "angles_deg": {"H150–Si145–Si12": 80, "Si145–H150–Si11": 116}, "imaginary_wavenumber_per_cm": 157, "stiff_vibrations_per_cm": [1432, 1449, 1754, 2131, 2208, 3015, 3094, 3131], "bonded_neighbours_Å": {"Si11": "H150 1.59, Si27 2.34, Si23 2.34, Si12 2.39, Si145 2.84", "Si12": "Si28 2.35, Si24 2.36, Si11 2.39, Si145 2.79", "Si145": "H152 1.48, H151 1.50, H150 1.76, C146 1.86, Si12 2.79, Si11 2.84", "H150": "Si11 1.59, Si145 1.76"}, "loewdin_charges_e": {"Si11": 0.22, "Si12": -0.18, "Si145": 0.81, "H150": -0.05, "mean of all atoms": 0.04}, "gap_eV": {"r²SCAN+rVV10": 0.77, "HSE06-D3(BJ)": 1.16}, "dipole_e_Å": 0.05}, {"state": "the path's end", "is": "a minimum", "energy_eV": -2.32, "lengths_Å": {"Si145–Si12": 2.34, "H150–Si11": 1.49, "Si145–H150": 4.15}, "stiff_vibrations_per_cm": [1447, 1450, 2158, 2162, 2198, 3020, 3098, 3110], "bonded_neighbours_Å": {"Si11": "H150 1.49, Si23 2.35, Si27 2.35, Si12 2.40", "Si12": "Si145 2.34, Si28 2.35, Si24 2.35, Si11 2.40", "Si145": "H151 1.49, H152 1.49, C146 1.87, Si12 2.34", "H150": "Si11 1.49"}, "loewdin_charges_e": {"Si11": 0.16, "Si12": 0.01, "Si145": 0.62, "H150": -0.04, "mean of all atoms": 0.04}, "gap_eV": {"r²SCAN+rVV10": 0.8, "HSE06-D3(BJ)": 1.19}, "dipole_e_Å": -0.1}]}, "structures": {"about": "Positions in Å of the reacting groups and the atoms that hold them, with the vacuum along +z. The slab is periodic in its plane, so two bonded atoms may be printed a cell apart. The minima and saddles are r²SCAN+rVV10's.", "the path's start": "Si11 8.48 7.57 14.80; Si12 10.79 7.57 15.42; Si23 7.69 5.58 13.86; Si24 11.25 5.80 13.89; Si27 7.69 9.57 13.87; Si28 11.25 9.34 13.89; Si145 7.86 7.77 17.80; C146 8.69 6.29 18.52; H147 8.82 6.44 19.60; H148 8.10 5.39 18.37; H149 9.68 6.14 18.08; H150 7.56 7.48 16.29; H151 6.48 7.99 18.29; H152 8.65 9.02 17.82", "the saddle": "Si11 8.39 7.58 14.85; Si12 10.74 7.57 15.27; Si23 7.69 5.57 13.87; Si24 11.26 5.75 13.86; Si27 7.68 9.58 13.87; Si28 11.26 9.39 13.87; Si145 9.18 7.76 17.57; C146 10.02 6.25 18.27; H147 9.76 6.16 19.33; H148 9.64 5.35 17.77; H149 11.09 6.29 18.14; H150 7.91 7.57 16.37; H151 7.92 7.91 18.37; H152 9.80 9.10 17.64", "the path's end": "Si11 8.22 7.57 15.09; Si12 10.62 7.57 15.12; Si23 7.69 5.62 13.88; Si24 11.25 5.72 13.81; Si27 7.69 9.52 13.89; Si28 11.26 9.42 13.83; Si145 11.78 7.45 17.15; C146 11.74 5.71 17.84; H147 12.25 5.66 18.80; H148 10.71 5.37 17.98; H149 12.24 5.02 17.16; H150 7.69 7.56 16.48; H151 11.22 8.43 18.11; H152 13.19 7.85 16.86"}, "run_times": ["relaxations with the learned potential PET-MAD and D3(BJ) (144 atoms): 43 s on 8 vCPUs (AMD EPYC).", "r²SCAN+rVV10 relaxation in our DFT code, with the learned potential PET-MAD choosing the steps, 5 runs (144 to 152 atoms): 68 to 204 s each on 16 vCPUs (AMD EPYC).", "r²SCAN+rVV10 single point in our DFT code, with a search for lower electronic states, 8 runs (144 to 152 atoms): 153 to 261 s each on 16 vCPUs (AMD EPYC, Intel Xeon).", "search for the step's paths with the learned potential PET-MAD and D3(BJ), 2 runs (152 to 166 atoms): 2,481 to 4,368 s each on 16 vCPUs (AMD EPYC).", "r²SCAN+rVV10 relaxation of a molecule in our DFT code, with the learned potential PET-MAD choosing the steps (8 atoms): 19 s on 8 vCPUs (AMD EPYC).", "r²SCAN+rVV10 single point of a molecule in our DFT code, with a search for lower electronic states (8 atoms): 18 s on 8 vCPUs (AMD EPYC).", "r²SCAN+rVV10 search for saddles and their ends in our DFT code, with the learned potential PET-MAD choosing the steps (152 atoms): 1,075 s on 16 vCPUs (AMD EPYC).", "rev-vdW-DF2 single point of a molecule in our DFT code, with a search for lower electronic states (8 atoms): 14 s on 8 vCPUs (AMD EPYC).", "RPBE single point of a molecule in our DFT code, with a search for lower electronic states (8 atoms): 9 s on 8 vCPUs (AMD EPYC).", "HSE06-D3(BJ) single point of a molecule in our DFT code, with a search for lower electronic states (8 atoms): 14 s on 8 vCPUs (AMD EPYC).", "rev-vdW-DF2 single point in our DFT code, with a search for lower electronic states (144 atoms): 114 s on 16 vCPUs (Intel Xeon).", "RPBE single point in our DFT code, with a search for lower electronic states (144 atoms): 58 s on 16 vCPUs (AMD EPYC).", "HSE06-D3(BJ) single point in our DFT code, with a search for lower electronic states (144 atoms): 17 s on one H200.", "rev-vdW-DF2 single points on 3 structures in our DFT code, with a search for lower electronic states (152 atoms): 289 s on 16 vCPUs (AMD EPYC).", "RPBE single points on 3 structures in our DFT code, with a search for lower electronic states (152 atoms): 231 s on 16 vCPUs (AMD EPYC).", "HSE06-D3(BJ) single points on 3 structures in our DFT code, with a search for lower electronic states (152 atoms): 67 s on one H200.", "r²SCAN+rVV10 force constants by finite differences in our DFT code, 4 runs (144 to 152 atoms): 629 to 1,677 s each on 16 vCPUs (AMD EPYC, Intel Xeon).", "r²SCAN+rVV10 force constants by finite differences in our DFT code (8 atoms): 98 s on 8 vCPUs (AMD EPYC)."]}